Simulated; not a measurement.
{"formula": "Sr5Ni4Zn", "space_group": "C2/m", "property": "relaxed structure and formation energy", "method": {"name": "r²SCAN", "program": "dft", "known_error": "On alloys and other crystals with few anions or none in our tests, it missed measured formation enthalpies by 0.05 eV per atom and volumes by 1.5% on average. Its competing phases and elements may have used any of our builds. Put on one zero, their energies agreed within 0.13 meV per atom in nine of ten, but about one magnetic run in fifty ended in another state."}, "notes": ["A learned potential took the relaxation's first steps, and DFT finished it. No distortion of lower symmetry was looked for, except any that an order of spins or orbitals brings, so the crystal may be unstable against one.", "In our tests the cohesive energies of 22 transition metals missed by 0.4 eV per atom on average, and a compound carries its elements' errors in proportion.", "The states at the Fermi level are averaged over about 0.1 eV.", "A label such as Sr1 counts that element's sites, in the structure's order.", "Our list of phases has no other structure of this formula, so none was compared."], "values": {"formation_energy_eV_per_atom": null, "energy_above_hull_meV_per_atom": null, "cohesive_energy_eV_per_atom": 2.91, "band_gap_eV": 0.0, "states_at_fermi_level_per_eV_per_atom": 0.65, "unenhanced_sommerfeld_coefficient_mJ_per_K2_per_mol_of_atoms": 1.52, "density_g_per_cm3": 4.29, "volume_Å3_per_atom": 28.6, "magnetic_order": "antiferromagnetic", "kind_of_order_is_decided_in_this_method": true, "net_moment_μB_per_formula_unit": 0.0, "dimensions_of_bonding": 3, "is_polar": false, "nearest_neighbours_Å": {"Ni–Ni": 2.34, "Ni–Zn": 2.38, "Sr–Ni": 2.85}, "neighbours": {"Sr1": "6 Ni (2 at 3.19 and 4 at 3.33 Å), 2 Zn at 3.92 Å and 6 Sr (2 at 4.06 and 4 at 4.07 Å)", "Sr2": "4 Ni (2 at 3.01, 1 at 3.12 and 1 at 3.73 Å) and 10 Sr at 3.85 to 4.14 Å", "Sr3": "4 Ni (1 at 2.85, 2 at 3.14 and 1 at 3.17 Å) and 2 Zn at 3.27 Å", "Ni1": "2 Ni at 2.34 Å, 1 Zn at 2.38 Å and 6 Sr (5 at 3.01 to 3.19 and 1 at 3.73 Å)", "Ni2": "2 Ni at 2.34 Å, 2 Zn at 2.58 Å and 5 Sr at 2.85 to 3.33 Å [1 more Ni at 3.18 Å]", "Zn": "6 Ni (2 at 2.38 and 4 at 2.58 Å) and 4 Sr at 3.27 Å"}, "lowest_mixture_of_other_formulas": [{"formula": "SrNi2Zn", "space_group": "R-3m", "share_of_atoms": 0.4, "formation_energy_eV_per_atom": -0.17, "structure_is_from": "OQMD"}, {"formula": "Sr2Ni3", "space_group": "P-3m1", "share_of_atoms": 0.333, "formation_energy_eV_per_atom": null, "structure_is_from": "OQMD"}, {"formula": "Sr", "share_of_atoms": 0.267}], "energy_above_that_mixture_meV_per_atom": null}, "structure": {"cell": {"a": 19.4, "b": 4.06, "c": 7.83, "beta": 111.93}, "sites": [["Sr", "2a", 0, 0, 0], ["Sr", "4i", 0.3101, 0, 0.7125], ["Sr", "4i", 0.3684, 0, 0.2547], ["Ni", "4i", 0.1078, 0, 0.4226], ["Ni", "4i", 0.4573, 0, 0.6381], ["Zn", "2c", 0, 0, 0.5]], "relaxed_in": "r²SCAN", "before_relaxation": {"source": "a calculated one from the Alexandria database", "space_group": "C2/m", "cell": {"a": 19.388, "b": 4.094, "c": 7.858, "beta": 112.41}, "sites": [["Sr", "2a", 0, 0, 0], ["Sr", "4i", 0.3095, 0, 0.7108], ["Sr", "4i", 0.3666, 0, 0.2522], ["Ni", "4i", 0.1115, 0, 0.4285], ["Ni", "4i", 0.4579, 0, 0.6403], ["Zn", "2c", 0, 0, 0.5]]}}, "notes_on_the_results": {"notes": ["The hull is built from a list of measured and predicted phases of these elements, in the same method. Most of those were relaxed by a learned potential and then loosely by DFT, which in a few left the potential's cell as it was. Unlike the crystal, the competing phases and elements weren't searched for opposed orders of spins that no one atom holds, which could lower some of them.", "The formation energy is relative to fcc Sr (ferromagnetic in r²SCAN, unlike the real metal; the moments lower that metal by about 8 meV per Sr atom), ferromagnetic fcc Ni and hcp Zn. The magnetic state that is counted for Sr may not be the lowest in this method, and a lower one would raise the formation energy.", "Each spin is spread over several atoms or lies between them. The spin density's absolute value adds up to 1.05 μB per formula unit, and the moments within atomic spheres, without their signs, to 0.12. The state that counts as parallel spins has a net moment of 0.63 μB per formula unit, though part of that state's own spin density is opposed, so that its absolute value adds up to 1.02. DFT often gives a metal weak moments that the real one lacks, so this one's may not be real."]}, "run_times": {"relaxation_and_ground_state": ["The learned potential PET-OMat, first guess at the structure, which DFT may not use (10 atoms): 8 s on 4 vCPUs (AMD EPYC).", "r²SCAN single point, 2 runs (10 atoms): 12 s (135 k-points, light settings) and 18 s (36 k-points, spin-polarised) on 4 vCPUs (Intel Xeon).", "r²SCAN single point, 10 runs: from 8 s (10 atoms, 135 k-points, spin-polarised, light settings) to 98 s (20 atoms, 60 k-points, spin-polarised, light settings) on 16 vCPUs, summing to 5.2 min.", "r²SCAN relaxation (10 atoms, 135 k-points, spin-polarised, 6 steps): 23 s on 16 vCPUs (AMD EPYC).", "r²SCAN single point, 21 runs (spin-polarised): from 59 s (20 atoms, 30 k-points, light settings) to 19 min (10 atoms, 405 k-points) on 4 vCPUs (Intel Xeon), summing to 71 min.", "r²SCAN single point (20 atoms, 216 k-points, spin-polarised): 3.4 min on 16 vCPUs (Intel Xeon).", "r²SCAN relaxation (10 atoms, 405 k-points, spin-polarised, 5 steps): 4.9 min on 16 vCPUs (Intel Xeon).", "r²SCAN single point with band energies (10 atoms, 405 k-points, bands at 232 k-points, spin-polarised): 19 min on 4 vCPUs (Intel Xeon).", "Together these used 9.7 vCPU-hours."]}}